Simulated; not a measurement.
{"formula": "BaAl2P2", "space_group": "P2_1/m", "property": "electric field gradients and quadrupole couplings", "method": {"name": "r²SCAN", "program": "dft", "known_error": "In our tests on 74 crystals, 83 quadrupole couplings of various elements lay typically 10% from the measured ones, and within 25% four times in five, though small ones can be far off."}, "notes": ["The gradients are for atoms at rest. Vzz is the tensor's principal value of largest size. A coupling is the size of eQVzz/h, for the isotope's tabulated quadrupole moment Q (Stone, IAEA, INDC(NDS)-0833, 2021). A site's number counts its element's sites in the structure's order."], "caution": "The crystal's structure or ground state is in some doubt; see the notes after the results.", "structure": {"cell": {"a": 9.715, "b": 3.968, "c": 12.589, "beta": 92.52}, "sites": [["Ba", "2e", 0.0545, 0.25, 0.3447], ["Ba", "2e", 0.6502, 0.25, 0.9042], ["Al", "2e", 0.0503, 0.25, 0.9078], ["Al", "2e", 0.262, 0.25, 0.7788], ["Al", "2e", 0.4663, 0.25, 0.3409], ["Al", "2e", 0.6796, 0.25, 0.4652], ["P", "2e", 0.0982, 0.25, 0.0973], ["P", "2e", 0.193, 0.25, 0.59], ["P", "2e", 0.5975, 0.25, 0.1764], ["P", "2e", 0.6803, 0.25, 0.656]], "relaxed_in": "r²SCAN", "starting_structure": "a guess, made by putting other elements into another crystal's structure, and relaxing or resizing it with learned potentials"}, "values": {"sites": {"Ba1": {"Vzz_1e21_V_per_m2": -7.75, "asymmetry": 0.41, "isotope": "137Ba", "quadrupole_coupling_size_MHz": 44.2, "highest_NQR_line_MHz": 22.7}, "Ba2": {"Vzz_1e21_V_per_m2": 5.29, "asymmetry": 0.74, "isotope": "137Ba", "quadrupole_coupling_size_MHz": 30.2, "highest_NQR_line_MHz": 16.4}, "Al1": {"Vzz_1e21_V_per_m2": -2.72, "asymmetry": 0.01, "Vzz_axis": "at 49° to its shortest bond (to P)", "isotope": "27Al", "quadrupole_coupling_size_MHz": 9.62, "highest_NQR_line_MHz": 2.89}, "Al2": {"Vzz_1e21_V_per_m2": -1.49, "asymmetry": 0.32, "Vzz_axis": "towards a neighbouring Al", "isotope": "27Al", "quadrupole_coupling_size_MHz": 5.27, "highest_NQR_line_MHz": 1.55}, "Al3": {"Vzz_1e21_V_per_m2": -2.92, "asymmetry": 0.22, "Vzz_axis": "towards a neighbouring Al", "isotope": "27Al", "quadrupole_coupling_size_MHz": 10.3, "highest_NQR_line_MHz": 3.07}, "Al4": {"Vzz_1e21_V_per_m2": -2.73, "asymmetry": 0.02, "Vzz_axis": "towards a neighbouring Al", "isotope": "27Al", "quadrupole_coupling_size_MHz": 9.67, "highest_NQR_line_MHz": 2.9}, "P1": {"Vzz_1e21_V_per_m2": -2.48, "asymmetry": 0.5}, "P2": {"Vzz_1e21_V_per_m2": -2.42, "asymmetry": 0.31}, "P3": {"Vzz_1e21_V_per_m2": -2.1, "asymmetry": 0.0}, "P4": {"Vzz_1e21_V_per_m2": -2.53, "asymmetry": 0.7}}}, "ground_state": {"method": "r²SCAN", "program": "dft", "energy_above_hull_meV_per_atom": 55, "magnetic_order": "none"}, "notes_on_the_results": {"notes": ["By Löwdin's projections, Al1's p orbital along the axis of Vzz holds 0.77 electrons, and the two across it 0.54 each on average; Al3's p orbital along the axis of Vzz holds 0.78 electrons, and the two across it 0.53 each on average; Al4's p orbital along the axis of Vzz holds 0.76 electrons, and the two across it 0.54 each on average. These counts move charge from anions to cations, so they compare only between sites with like neighbours, and to about 0.03 electron. In our tests such counts followed large changes of a gradient, but not always those of about 10%.", "The remaining notes are on the crystal's structure and ground state.", "Another structure of this formula, one built by analogy with a form of BaGa₂P₂, in space group P2_1/c, lies 36 meV per atom below the crystal.", "In r²SCAN, a gap as narrow as this crystal's is often half the real one, or less."]}, "run_times": {"this_property": ["r²SCAN single point with electric field gradients (20 atoms, 84 k-points): 13 s on 16 vCPUs (AMD EPYC).", "r²SCAN single point (20 atoms, 84 k-points): 10 s on 16 vCPUs (AMD EPYC).", "Together these used 6.1 vCPU-minutes."]}}